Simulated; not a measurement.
{"formula": "TaS3", "space_group": "P2_1/m", "property": "relaxed structure and formation energy", "method": {"name": "r²SCAN+rVV10", "program": "dft", "known_error": "On layered crystals in our tests, it missed measured formation enthalpies by 0.08 eV per atom and volumes by 1.9% on average. Its competing phases and elements may have used any of our builds. Put on one zero, their energies agreed within 0.13 meV per atom in nine of ten, but about one magnetic run in fifty ended in another state."}, "notes": ["The values with spin–orbit coupling rest on a further run, with no atom moved. All the others leave it out.", "The hull is built from a list of measured and predicted phases of these elements, in the same method. Most of those were relaxed by a learned potential and then loosely by DFT, which in a few left the potential's cell as it was.", "In our tests the cohesive energies of 22 transition metals missed by 0.4 eV per atom on average, and a compound carries its elements' errors in proportion.", "The states at the Fermi level are averaged over about 0.1 eV.", "A label such as Ta1 counts that element's sites, in the structure's order.", "The formation energy is relative to bcc Ta and orthorhombic S₈."], "structure": {"cell": {"a": 9.562, "b": 3.349, "c": 14.738, "beta": 107.68}, "sites": [["Ta", "2e", 0.0241, 0.25, 0.3815], ["Ta", "2e", 0.339, 0.25, 0.041], ["Ta", "2e", 0.3945, 0.25, 0.7023], ["S", "2e", 0.1265, 0.25, 0.5643], ["S", "2e", 0.4053, 0.25, 0.2238], ["S", "2e", 0.4612, 0.25, 0.9062], ["S", "2e", 0.5847, 0.25, 0.4159], ["S", "2e", 0.7706, 0.25, 0.2535], ["S", "2e", 0.7717, 0.25, 0.5995], ["S", "2e", 0.8251, 0.25, 0.0693], ["S", "2e", 0.8397, 0.25, 0.9315], ["S", "2e", 0.9344, 0.25, 0.7343]], "relaxed_in": "r²SCAN+rVV10", "before_relaxation": {"source": "a measured one from the Crystallography Open Database", "space_group": "P2_1/m", "cell": {"a": 9.52, "b": 3.34, "c": 14.684, "beta": 107.53}, "sites": [["Ta", "2e", 0.0222, 0.25, 0.3808], ["Ta", "2e", 0.3384, 0.25, 0.041], ["Ta", "2e", 0.3963, 0.25, 0.7023], ["S", "2e", 0.1284, 0.25, 0.5636], ["S", "2e", 0.4011, 0.25, 0.2231], ["S", "2e", 0.4605, 0.25, 0.9056], ["S", "2e", 0.5833, 0.25, 0.4166], ["S", "2e", 0.7683, 0.25, 0.2534], ["S", "2e", 0.7729, 0.25, 0.6025], ["S", "2e", 0.8266, 0.25, 0.0696], ["S", "2e", 0.8426, 0.25, 0.9311], ["S", "2e", 0.9344, 0.25, 0.7365]]}}, "values": {"formation_energy_eV_per_atom": -0.964, "energy_above_hull_meV_per_atom": 0, "cohesive_energy_eV_per_atom": 5.36, "band_gap_eV": 0.0, "states_at_fermi_level_per_eV_per_atom": 0.1, "unenhanced_sommerfeld_coefficient_mJ_per_K2_per_mol_of_atoms": 0.23, "density_g_per_cm3": 6.14, "volume_Å3_per_atom": 18.74, "magnetic_order": "none", "formation_energy_with_spin_orbit_eV_per_atom": -0.959, "band_gap_with_spin_orbit_eV": 0.0, "states_at_fermi_level_with_spin_orbit_per_eV_per_atom": 0.1, "dimensions_of_bonding": 2, "is_polar": false, "nearest_neighbours_Å": {"S–S": 2.08, "Ta–S": 2.47}, "neighbours": {"Ta1 and Ta2": "8 S at 2.48 to 2.59 Å", "Ta3": "8 S at 2.47 to 2.88 Å", "S1": "4 Ta (2 at 2.49, 1 at 2.57 and 1 at 2.75 Å)", "S2": "3 Ta (2 at 2.53 and 1 at 2.57 Å) and 1 S at 2.83 Å", "S3": "4 Ta (2 at 2.48, 1 at 2.59 and 1 at 2.88 Å)", "S4": "2 Ta at 2.47 Å (86° apart) and 2 S at 2.75 and 2.83 Å", "S5": "3 Ta (2 at 2.52 and 1 at 2.58 Å)", "S6": "2 S at 2.12 and 2.75 Å and 2 Ta at 2.52 Å", "S7, S8 and S9": "1 S at 2.08 to 2.12 Å and 2 Ta at 2.51 to 2.52 Å"}, "shortest_distances_of_other_pairs_Å": {"Ta–Ta": 3.35}, "lowest_mixture_of_other_formulas": [{"formula": "TaS2", "space_group": "P6_3/mmc", "share_of_atoms": 0.75, "formation_energy_eV_per_atom": -1.209, "structure_is_from": "the Materials Project"}, {"formula": "S", "share_of_atoms": 0.25}], "energy_above_that_mixture_meV_per_atom": -58}, "measured": ["Measured at 293 K: a = 9.520 Å, b = 3.340 Å, c = 14.684 Å and β = 107.53° (Mayorga-Martinez et al., ACS Nano, 2017; COD 4514335). The relaxed volume is 1.0% larger. In the measured cell, the relaxed fractional coordinates put every atom within 0.05 Å of its measured place.", "Measured: band gap 0.16 eV (monoclinic, Peierls gap 2Δ of the charge-density-wave state).", "Measured: band gap 0.16 eV (monoclinic, Peierls (CDW) gap, low-temperature state below 160 K, resistivity vs temperature).", "Measured: density 6.2 g/cm³ (monoclinic, X-ray diffraction).", "Measured: volume 18.55 Å³/atom (293 K, diffraction).", "Measured: volume 18.56 Å³/atom (diffraction)."], "notes_on_the_results": {"notes": ["DFT reaches this structure both by itself and after a learned potential has taken the relaxation's first steps. No distortion of lower symmetry was looked for, except any that an order of spins or orbitals brings, so the crystal may be unstable against one.", "Through their 8 S, Ta1 and Ta2 each share faces with 2 Ta, edges with 4 Ta, and a corner with 1 Ta. Through its 8 S, Ta3 shares faces with 2 Ta, edges with 4 Ta, and corners with 2 Ta.", "The strongest bonds, judged by their lengths, form layers, and the shortest contact between those is S–S at 3.30 Å.", "Another structure of this formula, a measured one (COD 4514334) in space group C2/m, lies 2 meV per atom above the crystal, which counts as a tie, and its volume is about 5% larger.", "No lower state came from starting with parallel spins."]}, "run_times": {"relaxation_and_ground_state": ["The learned potential PET-MAD, first guess at the structure, which DFT may not use (24 atoms): 15 s on 4 vCPUs (AMD EPYC).", "r²SCAN+rVV10 single point, 5 runs (24 atoms): from 6 s (72 k-points, light settings) to 13 s (72 k-points, spin-polarised, light settings) on 16 vCPUs (AMD EPYC), summing to 52 s.", "r²SCAN+rVV10 relaxation, 5 runs (24 atoms): from 8 s (36 k-points, 5 steps) to 44 s (84 k-points, 13 steps) on 16 vCPUs (AMD EPYC), summing to 1.8 min.", "r²SCAN+rVV10 single point with band energies (24 atoms, 96 k-points, bands at 162 k-points): 19 s on 16 vCPUs (AMD EPYC).", "r²SCAN+rVV10 single point with density of states (24 atoms, 36 k-points, 288-point k-mesh for the density of states): 12 s on 16 vCPUs (AMD EPYC).", "r²SCAN+rVV10+SOC single point with density of states (24 atoms, 36 k-points, 288-point k-mesh for the density of states): 46 s on 16 vCPUs (AMD EPYC).", "Together these used 64 vCPU-minutes."]}}